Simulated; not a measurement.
{"material": "amorphous Nb₀.₇Si₀.₃O₂.₃₅ on 4H-SiC", "family": "amorphous insulators on GaN and silicon carbide", "design": {"channel": "4H-SiC", "host": "Nb", "guest": "Si", "share": 0.3, "nitrogen": 0}, "what": "one periodic stack of amorphous Nb₀.₇Si₀.₃O₂.₃₅ and 4H-SiC(0001), with two interfaces", "formula": "Nb20C120H24O80Si129", "method": "Quenched from the melt with the learned potential PET-MAD, and partly relaxed in r²SCAN with the channel's inner planes held. The barriers use this stack's line-up, HSE06 edges for the channel, and dielectric-dependent PBE0 edges for the vibrating glass. The channel is two mirrored halves, whose backs are capped with hydrogen and face each other across a gap.", "check_against_measurements": {"summary": "Barriers for holes were compared with 18 photoemission values from three groups, mostly of simple oxides on GaN. A change of insulator within one group's values was 0.63 eV off, against 1.03 eV for predicting no change, but among the metal oxides alone it was hardly better than predicting no change. Barriers for electrons failed the same check (1.6 eV off, no better than no change), and oxynitrides, the interface's own dipole and the other properties are unchecked.", "properties": {"barrier for holes": {"bar": "missed, with an error in a change of 0.63 eV, where 0.5 was allowed and predicting no change gives 1.03", "least_change_taken_as_resolved": "0.65 eV"}}, "failed": {"barrier for electrons": "an error in a change of 1.63 eV, against a bar of 0.50 and 1.60 for predicting no change"}}, "known_limit": "Against 12 measured cases on GaN and SiC, ten of this method's conduction edges were within about 0.8 eV, as often high as low. MgO's was about 3 eV too low, and that of an oxide of Al and Ti 1.5 eV too high. So a change in the barrier for electrons between insulators was no better than predicting none.", "caveats": ["By our own rule, a cell is partly crystallised if its cations' strongest Bragg peak is over half a perfect crystal's. Glassy ones have 0.15 to 0.4 of it, and some lie between.", "The hybrid's gaps of these glasses can miss those of real films by about 2 eV either way. Silica's is 9.9 eV against a measured 8.9 (Afanas'ev and Stesmans, 2000), and MgO's barriers on GaN are 2.3 eV for holes and 0.1 for electrons, against a measured 1.2 and 2.8 (Supardan and colleagues, 2019)."], "quench_ps": 13.8, "partly_crystallised": false, "strongest_bragg_peak_of_the_cations": 0.374, "barriers_ev": {"electrons": 0.044, "holes": 2.533}, "r2scan_gap_at_one_k_point_ev": 1.739, "largest_force_left_ev_angstrom": 0.132, "structure_from_learned_potential": {"lattice_angstrom": [[9.228, 5.328, 0.0], [-9.228, 5.328, 0.0], [0.0, 0.0, 50.566]], "sites_fractional": [["Si", 0.0014, 0.5084, 0.5424], ["Si", 0.1686, 0.8355, 0.5417], ["Si", 0.0048, 0.0131, 0.5445], ["Si", 0.1682, 0.3402, 0.5413], ["Si", 0.3335, 0.6653, 0.5414], ["Si", 0.3391, 0.1741, 0.5428], ["Si", 0.4968, 0.5029, 0.5404], ["Si", 0.6677, 0.8344, 0.5414], ["Si", 0.5019, 0.0023, 0.5417], ["Si", 0.6654, 0.3437, 0.5407], ["Si", 0.8353, 0.6732, 0.5418], ["Si", 0.8266, 0.171, 0.5432], ["C", 0.1685, 0.6697, 0.5291], ["C", 0.3347, 0.0039, 0.5304], ["C", 0.1699, 0.1725, 0.5303], ["C", 0.3322, 0.5014, 0.5278], ["C", 0.5009, 0.8347, 0.5295], ["C", 0.498, 0.3376, 0.5282], ["C", 0.6677, 0.6682, 0.5292], ["C", 0.8345, 0.0059, 0.5309], ["C", 0.6648, 0.1728, 0.5293], ["C", 0.8361, 0.5076, 0.5292], ["C", 0.0017, 0.8417, 0.5307], ["C", 0.9974, 0.3367, 0.531], ["Si", 0.1669, 0.6669, 0.4921], ["Si", 0.3336, 0.0008, 0.4926], ["Si", 0.1673, 0.1674, 0.4926], ["Si", 0.3329, 0.4998, 0.4914], ["Si", 0.5, 0.8334, 0.4922], ["Si", 0.4991, 0.3336, 0.4917], ["Si", 0.667, 0.6666, 0.492], ["Si", 0.8339, 0.0014, 0.4929], ["Si", 0.6664, 0.1676, 0.4922], ["Si", 0.834, 0.5016, 0.4921], ["Si", 0.0001, 0.8352, 0.4927], ["Si", 0.9991, 0.3338, 0.4928], ["C", 0.1667, 0.5, 0.4798], ["C", 0.3333, 0.8333, 0.4798], ["C", 0.1667, 1.0, 0.4798], ["C", 0.3333, 0.3333, 0.4798], ["C", 0.5, 0.6667, 0.4798], ["C", 0.5, 0.1667, 0.4798], ["C", 0.6667, 0.5, 0.4798], ["C", 0.8333, 0.8333, 0.4798], ["C", 0.6667, 1.0, 0.4798], ["C", 0.8333, 0.3333, 0.4798], ["C", 0.0, 0.6667, 0.4798], ["C", 0.0, 0.1667, 0.4798], ["Si", 0.1667, 0.5, 0.4424], ["Si", 0.3333, 0.8333, 0.4424], ["Si", 0.1667, 1.0, 0.4424], ["Si", 0.3333, 0.3333, 0.4424], ["Si", 0.5, 0.6667, 0.4424], ["Si", 0.5, 0.1667, 0.4424], ["Si", 0.6667, 0.5, 0.4424], ["Si", 0.8333, 0.8333, 0.4424], ["Si", 0.6667, 1.0, 0.4424], ["Si", 0.8333, 0.3333, 0.4424], ["Si", 0.0, 0.6667, 0.4424], ["Si", 0.0, 0.1667, 0.4424], ["C", 0.1667, 0.6667, 0.4299], ["C", 0.3333, 0.0, 0.4299], ["C", 0.1667, 0.1667, 0.4299], ["C", 0.3333, 0.5, 0.4299], ["C", 0.5, 0.8333, 0.4299], ["C", 0.5, 0.3333, 0.4299], ["C", 0.6667, 0.6667, 0.4299], ["C", 0.8333, 0.0, 0.4299], ["C", 0.6667, 0.1667, 0.4299], ["C", 0.8333, 0.5, 0.4299], ["C", 0.0, 0.8333, 0.4299], ["C", 0.0, 0.3333, 0.4299], ["Si", 0.1667, 0.6667, 0.3926], ["Si", 0.3333, 0.0, 0.3926], ["Si", 0.1667, 0.1667, 0.3926], ["Si", 0.3333, 0.5, 0.3926], ["Si", 0.5, 0.8333, 0.3926], ["Si", 0.5, 0.3333, 0.3926], ["Si", 0.6667, 0.6667, 0.3926], ["Si", 0.8333, 0.0, 0.3926], ["Si", 0.6667, 0.1667, 0.3926], ["Si", 0.8333, 0.5, 0.3926], ["Si", 0.0, 0.8333, 0.3926], ["Si", 0.0, 0.3333, 0.3926], ["C", 1.0, 0.5, 0.3802], ["C", 0.1667, 0.8333, 0.3802], ["C", 0.0, 0.0, 0.3802], ["C", 0.1667, 0.3333, 0.3802], ["C", 0.3333, 0.6667, 0.3802], ["C", 0.3333, 0.1667, 0.3802], ["C", 0.5, 0.5, 0.3802], ["C", 0.6667, 0.8333, 0.3802], ["C", 0.5, 1.0, 0.3802], ["C", 0.6667, 0.3333, 0.3802], ["C", 0.8333, 0.6667, 0.3802], ["C", 0.8333, 0.1667, 0.3802], ["Si", 1.0, 0.5, 0.3428], ["Si", 0.1667, 0.8333, 0.3428], ["Si", 0.0, 0.0, 0.3428], ["Si", 0.1667, 0.3333, 0.3428], ["Si", 0.3333, 0.6667, 0.3428], ["Si", 0.3333, 0.1667, 0.3428], ["Si", 0.5, 0.5, 0.3428], ["Si", 0.6667, 0.8333, 0.3428], ["Si", 0.5, 1.0, 0.3428], ["Si", 0.6667, 0.3333, 0.3428], ["Si", 0.8333, 0.6667, 0.3428], ["Si", 0.8333, 0.1667, 0.3428], ["C", 0.1667, 0.6667, 0.3303], ["C", 0.3333, 0.0, 0.3303], ["C", 0.1667, 0.1667, 0.3303], ["C", 0.3333, 0.5, 0.3303], ["C", 0.5, 0.8333, 0.3303], ["C", 0.5, 0.3333, 0.3303], ["C", 0.6667, 0.6667, 0.3303], ["C", 0.8333, 0.0, 0.3303], ["C", 0.6667, 0.1667, 0.3303], ["C", 0.8333, 0.5, 0.3303], ["C", 0.0, 0.8333, 0.3303], ["C", 0.0, 0.3333, 0.3303], ["H", 0.1667, 0.6667, 0.3091], ["H", 0.3333, 0.0, 0.3091], ["H", 0.1667, 0.1667, 0.3091], ["H", 0.3333, 0.5, 0.3091], ["H", 0.5, 0.8333, 0.3091], ["H", 0.5, 0.3333, 0.3091], ["H", 0.6667, 0.6667, 0.3091], ["H", 0.8333, 0.0, 0.3091], ["H", 0.6667, 0.1667, 0.3091], ["H", 0.8333, 0.5, 0.3091], ["H", 0.0, 0.8333, 0.3091], ["H", 0.0, 0.3333, 0.3091], ["Si", 0.998, 0.502, 0.9987], ["Si", 0.1732, 0.8403, 0.9979], ["Si", 0.9981, 0.0042, 0.9991], ["Si", 0.1749, 0.3409, 0.9985], ["Si", 0.332, 0.6664, 1.0], ["Si", 0.3338, 0.1654, 1.0], ["Si", 0.5034, 0.4999, 0.0024], ["Si", 0.6622, 0.8282, 0.9996], ["Si", 0.5028, 0.0028, 0.0008], ["Si", 0.6674, 0.3351, 0.0009], ["Si", 0.8283, 0.6674, 0.9984], ["Si", 0.8324, 0.1663, 0.0011], ["C", 0.1652, 0.6691, 0.0112], ["C", 0.3354, 0.0013, 0.0128], ["C", 0.1671, 0.1698, 0.0113], ["C", 0.3358, 0.5026, 0.013], ["C", 0.4986, 0.8336, 0.0121], ["C", 0.4994, 0.3309, 0.013], ["C", 0.6675, 0.6681, 0.0138], ["C", 0.8303, 0.9981, 0.0121], ["C", 0.6682, 0.1689, 0.0136], ["C", 0.8337, 0.503, 0.0119], ["C", 0.0015, 0.836, 0.01], ["C", 0.003, 0.3357, 0.011], ["Si", 0.1661, 0.6674, 0.0491], ["Si", 0.3335, 0.9999, 0.0498], ["Si", 0.1666, 0.1674, 0.0493], ["Si", 0.3334, 0.5004, 0.05], ["Si", 0.4996, 0.8331, 0.0496], ["Si", 0.4998, 0.3324, 0.0501], ["Si", 0.6672, 0.6673, 0.0502], ["Si", 0.8326, 0.9992, 0.0496], ["Si", 0.6668, 0.1671, 0.0503], ["Si", 0.8336, 0.5009, 0.0494], ["Si", 0.0003, 0.8337, 0.0487], ["Si", 0.001, 0.3342, 0.0492], ["C", 0.1667, 0.5, 0.0621], ["C", 0.3333, 0.8333, 0.0621], ["C", 0.1667, 1.0, 0.0621], ["C", 0.3333, 0.3333, 0.0621], ["C", 0.5, 0.6667, 0.0621], ["C", 0.5, 0.1667, 0.0621], ["C", 0.6667, 0.5, 0.0621], ["C", 0.8333, 0.8333, 0.0621], ["C", 0.6667, 1.0, 0.0621], ["C", 0.8333, 0.3333, 0.0621], ["C", 0.0, 0.6667, 0.0621], ["C", 0.0, 0.1667, 0.0621], ["Si", 0.1667, 0.5, 0.0996], ["Si", 0.3333, 0.8333, 0.0996], ["Si", 0.1667, 1.0, 0.0996], ["Si", 0.3333, 0.3333, 0.0996], ["Si", 0.5, 0.6667, 0.0996], ["Si", 0.5, 0.1667, 0.0996], ["Si", 0.6667, 0.5, 0.0996], ["Si", 0.8333, 0.8333, 0.0996], ["Si", 0.6667, 1.0, 0.0996], ["Si", 0.8333, 0.3333, 0.0996], ["Si", 0.0, 0.6667, 0.0996], ["Si", 0.0, 0.1667, 0.0996], ["C", 0.1667, 0.6667, 0.1121], ["C", 0.3333, 0.0, 0.1121], ["C", 0.1667, 0.1667, 0.1121], ["C", 0.3333, 0.5, 0.1121], ["C", 0.5, 0.8333, 0.1121], ["C", 0.5, 0.3333, 0.1121], ["C", 0.6667, 0.6667, 0.1121], ["C", 0.8333, 0.0, 0.1121], ["C", 0.6667, 0.1667, 0.1121], ["C", 0.8333, 0.5, 0.1121], ["C", 0.0, 0.8333, 0.1121], ["C", 0.0, 0.3333, 0.1121], ["Si", 0.1667, 0.6667, 0.1494], ["Si", 0.3333, 0.0, 0.1494], ["Si", 0.1667, 0.1667, 0.1494], ["Si", 0.3333, 0.5, 0.1494], ["Si", 0.5, 0.8333, 0.1494], ["Si", 0.5, 0.3333, 0.1494], ["Si", 0.6667, 0.6667, 0.1494], ["Si", 0.8333, 0.0, 0.1494], ["Si", 0.6667, 0.1667, 0.1494], ["Si", 0.8333, 0.5, 0.1494], ["Si", 0.0, 0.8333, 0.1494], ["Si", 0.0, 0.3333, 0.1494], ["C", 1.0, 0.5, 0.1617], ["C", 0.1667, 0.8333, 0.1617], ["C", 0.0, 0.0, 0.1617], ["C", 0.1667, 0.3333, 0.1617], ["C", 0.3333, 0.6667, 0.1617], ["C", 0.3333, 0.1667, 0.1617], ["C", 0.5, 0.5, 0.1617], ["C", 0.6667, 0.8333, 0.1617], ["C", 0.5, 1.0, 0.1617], ["C", 0.6667, 0.3333, 0.1617], ["C", 0.8333, 0.6667, 0.1617], ["C", 0.8333, 0.1667, 0.1617], ["Si", 1.0, 0.5, 0.1992], ["Si", 0.1667, 0.8333, 0.1992], ["Si", 0.0, 0.0, 0.1992], ["Si", 0.1667, 0.3333, 0.1992], ["Si", 0.3333, 0.6667, 0.1992], ["Si", 0.3333, 0.1667, 0.1992], ["Si", 0.5, 0.5, 0.1992], ["Si", 0.6667, 0.8333, 0.1992], ["Si", 0.5, 1.0, 0.1992], ["Si", 0.6667, 0.3333, 0.1992], ["Si", 0.8333, 0.6667, 0.1992], ["Si", 0.8333, 0.1667, 0.1992], ["C", 0.1667, 0.6667, 0.2116], ["C", 0.3333, 0.0, 0.2116], ["C", 0.1667, 0.1667, 0.2116], ["C", 0.3333, 0.5, 0.2116], ["C", 0.5, 0.8333, 0.2116], ["C", 0.5, 0.3333, 0.2116], ["C", 0.6667, 0.6667, 0.2116], ["C", 0.8333, 0.0, 0.2116], ["C", 0.6667, 0.1667, 0.2116], ["C", 0.8333, 0.5, 0.2116], ["C", 0.0, 0.8333, 0.2116], ["C", 0.0, 0.3333, 0.2116], ["H", 0.1667, 0.6667, 0.2328], ["H", 0.3333, 0.0, 0.2328], ["H", 0.1667, 0.1667, 0.2328], ["H", 0.3333, 0.5, 0.2328], ["H", 0.5, 0.8333, 0.2328], ["H", 0.5, 0.3333, 0.2328], ["H", 0.6667, 0.6667, 0.2328], ["H", 0.8333, 0.0, 0.2328], ["H", 0.6667, 0.1667, 0.2328], ["H", 0.8333, 0.5, 0.2328], ["H", 0.0, 0.8333, 0.2328], ["H", 0.0, 0.3333, 0.2328], ["O", 0.8486, 0.237, 0.7055], ["O", 0.6474, 0.0789, 0.9147], ["O", 0.5204, 0.8005, 0.6537], ["Si", 0.6743, 0.9092, 0.641], ["O", 0.4551, 0.2564, 0.6371], ["O", 0.4847, 0.5104, 0.573], ["O", 0.3245, 0.3627, 0.6089], ["O", 0.3254, 0.1494, 0.9679], ["O", 0.5173, 0.9992, 0.5737], ["O", 0.0489, 0.758, 0.6679], ["O", 0.2425, 0.3528, 0.8097], ["Nb", 0.6574, 0.6848, 0.601], ["O", 0.0894, 0.8518, 0.6198], ["O", 0.2725, 0.7864, 0.6384], ["Si", 0.2067, 0.4677, 0.7381], ["O", 0.048, 0.3271, 0.7449], ["Nb", 0.9339, 0.4064, 0.7286], ["Nb", 0.8786, 0.3872, 0.7975], ["O", 0.3621, 0.1921, 0.5751], ["O", 0.2841, 0.0091, 0.6616], ["O", 0.9404, 0.5708, 0.6273], ["O", 0.9887, 0.2167, 0.6237], ["Nb", 0.2658, 0.5163, 0.8012], ["O", 0.1473, 0.4937, 0.9274], ["O", 0.0969, 0.2832, 0.6787], ["Si", 0.6514, 0.0971, 0.5939], ["O", 0.1794, 0.3582, 0.5739], ["O", 0.1344, 0.5618, 0.7259], ["O", 0.1426, 0.5582, 0.6674], ["Nb", 0.2662, 0.0183, 0.9382], ["O", 0.6702, 0.3279, 0.9683], ["O", 0.7672, 0.8264, 0.8328], ["Nb", 0.7117, 0.4349, 0.8586], ["O", 0.7982, 0.823, 0.9254], ["O", 0.8334, 0.3519, 0.8727], ["Si", 0.3271, 0.5069, 0.5924], ["O", 0.0516, 0.8666, 0.928], ["O", 0.2939, 0.432, 0.716], ["Nb", 0.581, 0.6805, 0.8444], ["O", 0.9531, 0.8918, 0.8841], ["Nb", 0.626, 0.6429, 0.945], ["O", 0.1723, 0.1263, 0.6351], ["Si", 0.9913, 0.4796, 0.9345], ["O", 0.6451, 0.8029, 0.9676], ["O", 0.8366, 0.2124, 0.7995], ["O", 0.8426, 0.6861, 0.576], ["Nb", 0.9737, 0.5549, 0.6656], ["O", 0.9225, 0.1265, 0.9116], ["O", 0.7998, 0.1674, 0.5754], ["O", 0.3312, 0.6386, 0.5727], ["O", 0.9049, 0.1332, 0.8597], ["O", 0.3213, 0.2576, 0.6807], ["Nb", 0.9773, 0.0094, 0.9296], ["O", 0.8434, 0.6155, 0.872], ["O", 0.9884, 0.0224, 0.9667], ["Si", 0.2707, 0.3751, 0.6858], ["O", 0.6951, 0.5646, 0.9175], ["O", 0.0232, 0.0487, 0.5768], ["O", 0.0801, 0.5075, 0.8048], ["O", 0.645, 0.5126, 0.6132], ["O", 0.6556, 0.3715, 0.5716], ["Nb", 0.1175, 0.1959, 0.6056], ["Nb", 0.8875, 0.7088, 0.9075], ["Nb", 0.6742, 0.1787, 0.9486], ["O", 0.7832, 0.0177, 0.6634], ["O", 0.6227, 0.0693, 0.8691], ["O", 0.0878, 0.0259, 0.8337], ["O", 0.9771, 0.6016, 0.9178], ["O", 0.3193, 0.6519, 0.9679], ["O", 0.997, 0.5333, 0.5744], ["O", 0.2019, 0.3687, 0.9662], ["Nb", 0.9028, 0.2146, 0.6709], ["O", 0.2197, 0.5253, 0.6159], ["Nb", 0.4953, 0.0974, 0.8931], ["O", 0.8909, 0.5042, 0.7004], ["Nb", 0.811, 0.1794, 0.8862], ["O", 0.9897, 0.5004, 0.9663], ["O", 0.1857, 0.1263, 0.9239], ["Nb", 0.9349, 0.9713, 0.852], ["O", 0.4255, 0.659, 0.8212], ["O", 0.8507, 0.3246, 0.9254], ["O", 0.8005, 0.6616, 0.9668], ["O", 0.8548, 0.3392, 0.656], ["Nb", 0.515, 0.3171, 0.6014], ["Nb", 0.0013, 0.6844, 0.5965], ["O", 0.354, 0.5094, 0.6658], ["O", 0.4835, 0.1618, 0.9287], ["Si", 0.2778, 0.5175, 0.9474], ["O", 0.6087, 0.2044, 0.6082], ["O", 0.5857, 0.5051, 0.8462], ["O", 0.6635, 0.9987, 0.6166], ["O", 0.5597, 0.7306, 0.8754], ["O", 0.8446, 0.4171, 0.7601], ["O", 0.7476, 0.8166, 0.6285], ["O", 0.5222, 0.0204, 0.9684], ["O", 0.8151, 0.1612, 0.9686], ["O", 0.4719, 0.6395, 0.6126], ["O", 0.7631, 0.4173, 0.8233], ["Si", 0.1767, 0.8596, 0.6469], ["Si", 0.3119, 0.1681, 0.6543], ["O", 0.1588, 0.8188, 0.5736], ["O", 0.6739, 0.8164, 0.5734], ["O", 0.5158, 0.497, 0.9705], ["O", 0.4288, 0.5707, 0.9312], ["O", 0.2048, 0.8675, 0.9659], ["Nb", 0.3284, 0.6427, 0.644], ["O", 0.5429, 0.273, 0.8753], ["O", 0.3055, 0.5417, 0.7637], ["O", 0.3077, 0.9575, 0.9004]]}, "structure_after_r2scan": {"lattice_angstrom": [[9.228, 5.328, 0.0], [-9.228, 5.328, 0.0], [0.0, 0.0, 50.566]], "sites_fractional": [["Si", 0.0006, 0.5025, 0.542], ["Si", 0.166, 0.8298, 0.5424], ["Si", 0.0045, 0.0079, 0.544], ["Si", 0.1671, 0.3353, 0.541], ["Si", 0.3322, 0.661, 0.5416], ["Si", 0.339, 0.1691, 0.5428], ["Si", 0.4953, 0.498, 0.5402], ["Si", 0.6669, 0.8292, 0.5417], ["Si", 0.502, 0.9983, 0.5421], ["Si", 0.6656, 0.3374, 0.54], ["Si", 0.8335, 0.6674, 0.5417], ["Si", 0.8273, 0.1651, 0.5428], ["C", 0.168, 0.666, 0.5293], ["C", 0.3336, 0.9986, 0.5309], ["C", 0.1701, 0.1686, 0.5303], ["C", 0.3313, 0.4978, 0.5278], ["C", 0.5001, 0.8309, 0.53], ["C", 0.4981, 0.3337, 0.5283], ["C", 0.6665, 0.6637, 0.5292], ["C", 0.8339, 0.0006, 0.5308], ["C", 0.6652, 0.1678, 0.5292], ["C", 0.8355, 0.5031, 0.5291], ["C", 0.0003, 0.837, 0.531], ["C", 0.9969, 0.3319, 0.5307], ["Si", 0.167, 0.6665, 0.4922], ["Si", 0.3334, 0.9997, 0.4927], ["Si", 0.1675, 0.1668, 0.4925], ["Si", 0.3327, 0.4993, 0.4914], ["Si", 0.4998, 0.8327, 0.4924], ["Si", 0.4989, 0.333, 0.4916], ["Si", 0.6668, 0.6658, 0.4919], ["Si", 0.8337, 0.0001, 0.4928], ["Si", 0.6664, 0.1666, 0.4921], ["Si", 0.834, 0.501, 0.4919], ["Si", 0.9998, 0.8343, 0.4928], ["Si", 0.999, 0.333, 0.4926], ["C", 0.1667, 0.5, 0.4798], ["C", 0.3333, 0.8333, 0.4798], ["C", 0.1667, 1.0, 0.4798], ["C", 0.3333, 0.3333, 0.4798], ["C", 0.5, 0.6667, 0.4798], ["C", 0.5, 0.1667, 0.4798], ["C", 0.6667, 0.5, 0.4798], ["C", 0.8333, 0.8333, 0.4798], ["C", 0.6667, 1.0, 0.4798], ["C", 0.8333, 0.3333, 0.4798], ["C", 0.0, 0.6667, 0.4798], ["C", 0.0, 0.1667, 0.4798], ["Si", 0.1667, 0.5, 0.4424], ["Si", 0.3333, 0.8333, 0.4424], ["Si", 0.1667, 1.0, 0.4424], ["Si", 0.3333, 0.3333, 0.4424], ["Si", 0.5, 0.6667, 0.4424], ["Si", 0.5, 0.1667, 0.4424], ["Si", 0.6667, 0.5, 0.4424], ["Si", 0.8333, 0.8333, 0.4424], ["Si", 0.6667, 1.0, 0.4424], ["Si", 0.8333, 0.3333, 0.4424], ["Si", 0.0, 0.6667, 0.4424], ["Si", 0.0, 0.1667, 0.4424], ["C", 0.1667, 0.6667, 0.4299], ["C", 0.3333, 0.0, 0.4299], ["C", 0.1667, 0.1667, 0.4299], ["C", 0.3333, 0.5, 0.4299], ["C", 0.5, 0.8333, 0.4299], ["C", 0.5, 0.3333, 0.4299], ["C", 0.6667, 0.6667, 0.4299], ["C", 0.8333, 0.0, 0.4299], ["C", 0.6667, 0.1667, 0.4299], ["C", 0.8333, 0.5, 0.4299], ["C", 0.0, 0.8333, 0.4299], ["C", 0.0, 0.3333, 0.4299], ["Si", 0.1667, 0.6667, 0.3926], ["Si", 0.3333, 0.0, 0.3926], ["Si", 0.1667, 0.1667, 0.3926], ["Si", 0.3333, 0.5, 0.3926], ["Si", 0.5, 0.8333, 0.3926], ["Si", 0.5, 0.3333, 0.3926], ["Si", 0.6667, 0.6667, 0.3926], ["Si", 0.8333, 0.0, 0.3926], ["Si", 0.6667, 0.1667, 0.3926], ["Si", 0.8333, 0.5, 0.3926], ["Si", 0.0, 0.8333, 0.3926], ["Si", 0.0, 0.3333, 0.3926], ["C", 1.0, 0.5, 0.3802], ["C", 0.1667, 0.8333, 0.3802], ["C", 0.0, 0.0, 0.3802], ["C", 0.1667, 0.3333, 0.3802], ["C", 0.3333, 0.6667, 0.3802], ["C", 0.3333, 0.1667, 0.3802], ["C", 0.5, 0.5, 0.3802], ["C", 0.6667, 0.8333, 0.3802], ["C", 0.5, 1.0, 0.3802], ["C", 0.6667, 0.3333, 0.3802], ["C", 0.8333, 0.6667, 0.3802], ["C", 0.8333, 0.1667, 0.3802], ["Si", 1.0, 0.5, 0.3428], ["Si", 0.1667, 0.8333, 0.3428], ["Si", 0.0, 0.0, 0.3428], ["Si", 0.1667, 0.3333, 0.3428], ["Si", 0.3333, 0.6667, 0.3428], ["Si", 0.3333, 0.1667, 0.3428], ["Si", 0.5, 0.5, 0.3428], ["Si", 0.6667, 0.8333, 0.3428], ["Si", 0.5, 1.0, 0.3428], ["Si", 0.6667, 0.3333, 0.3428], ["Si", 0.8333, 0.6667, 0.3428], ["Si", 0.8333, 0.1667, 0.3428], ["C", 0.1667, 0.6667, 0.3303], ["C", 0.3333, 0.0, 0.3303], ["C", 0.1667, 0.1667, 0.3303], ["C", 0.3333, 0.5, 0.3303], ["C", 0.5, 0.8333, 0.3303], ["C", 0.5, 0.3333, 0.3303], ["C", 0.6667, 0.6667, 0.3303], ["C", 0.8333, 0.0, 0.3303], ["C", 0.6667, 0.1667, 0.3303], ["C", 0.8333, 0.5, 0.3303], ["C", 0.0, 0.8333, 0.3303], ["C", 0.0, 0.3333, 0.3303], ["H", 0.1667, 0.6667, 0.3091], ["H", 0.3333, 0.0, 0.3091], ["H", 0.1667, 0.1667, 0.3091], ["H", 0.3333, 0.5, 0.3091], ["H", 0.5, 0.8333, 0.3091], ["H", 0.5, 0.3333, 0.3091], ["H", 0.6667, 0.6667, 0.3091], ["H", 0.8333, 0.0, 0.3091], ["H", 0.6667, 0.1667, 0.3091], ["H", 0.8333, 0.5, 0.3091], ["H", 0.0, 0.8333, 0.3091], ["H", 0.0, 0.3333, 0.3091], ["Si", 0.9983, 0.5014, 0.9993], ["Si", 0.1708, 0.8375, 0.9988], ["Si", 0.9969, 0.0014, 1.0], ["Si", 0.1742, 0.3392, 0.999], ["Si", 0.3315, 0.6651, 0.0003], ["Si", 0.3336, 0.1638, 0.0002], ["Si", 0.5023, 0.4985, 0.0027], ["Si", 0.6621, 0.8273, 0.9996], ["Si", 0.5031, 0.0015, 0.0005], ["Si", 0.6659, 0.3322, 0.0011], ["Si", 0.8275, 0.6654, 0.9988], ["Si", 0.8308, 0.1645, 0.0008], ["C", 0.1654, 0.668, 0.0117], ["C", 0.3349, 0.9995, 0.0127], ["C", 0.1667, 0.1681, 0.0113], ["C", 0.3354, 0.5014, 0.0133], ["C", 0.4985, 0.8323, 0.0119], ["C", 0.4985, 0.3296, 0.0131], ["C", 0.6668, 0.6669, 0.0138], ["C", 0.8298, 0.9971, 0.0122], ["C", 0.6677, 0.1674, 0.0137], ["C", 0.8327, 0.5012, 0.0119], ["C", 0.9999, 0.8338, 0.0105], ["C", 0.0021, 0.3341, 0.0109], ["Si", 0.1663, 0.6673, 0.0494], ["Si", 0.3335, 0.9996, 0.0498], ["Si", 0.1666, 0.1672, 0.0493], ["Si", 0.3335, 0.5003, 0.0501], ["Si", 0.4997, 0.8329, 0.0495], ["Si", 0.4996, 0.332, 0.0501], ["Si", 0.667, 0.6671, 0.0502], ["Si", 0.8322, 0.9989, 0.0497], ["Si", 0.6667, 0.1668, 0.0502], ["Si", 0.8332, 0.5004, 0.0495], ["Si", 0.9999, 0.833, 0.049], ["Si", 0.0006, 0.3336, 0.0492], ["C", 0.1667, 0.5, 0.0621], ["C", 0.3333, 0.8333, 0.0621], ["C", 0.1667, 1.0, 0.0621], ["C", 0.3333, 0.3333, 0.0621], ["C", 0.5, 0.6667, 0.0621], ["C", 0.5, 0.1667, 0.0621], ["C", 0.6667, 0.5, 0.0621], ["C", 0.8333, 0.8333, 0.0621], ["C", 0.6667, 1.0, 0.0621], ["C", 0.8333, 0.3333, 0.0621], ["C", 0.0, 0.6667, 0.0621], ["C", 0.0, 0.1667, 0.0621], ["Si", 0.1667, 0.5, 0.0996], ["Si", 0.3333, 0.8333, 0.0996], ["Si", 0.1667, 1.0, 0.0996], ["Si", 0.3333, 0.3333, 0.0996], ["Si", 0.5, 0.6667, 0.0996], ["Si", 0.5, 0.1667, 0.0996], ["Si", 0.6667, 0.5, 0.0996], ["Si", 0.8333, 0.8333, 0.0996], ["Si", 0.6667, 1.0, 0.0996], ["Si", 0.8333, 0.3333, 0.0996], ["Si", 0.0, 0.6667, 0.0996], ["Si", 0.0, 0.1667, 0.0996], ["C", 0.1667, 0.6667, 0.1121], ["C", 0.3333, 0.0, 0.1121], ["C", 0.1667, 0.1667, 0.1121], ["C", 0.3333, 0.5, 0.1121], ["C", 0.5, 0.8333, 0.1121], ["C", 0.5, 0.3333, 0.1121], ["C", 0.6667, 0.6667, 0.1121], ["C", 0.8333, 0.0, 0.1121], ["C", 0.6667, 0.1667, 0.1121], ["C", 0.8333, 0.5, 0.1121], ["C", 0.0, 0.8333, 0.1121], ["C", 0.0, 0.3333, 0.1121], ["Si", 0.1667, 0.6667, 0.1494], ["Si", 0.3333, 0.0, 0.1494], ["Si", 0.1667, 0.1667, 0.1494], ["Si", 0.3333, 0.5, 0.1494], ["Si", 0.5, 0.8333, 0.1494], ["Si", 0.5, 0.3333, 0.1494], ["Si", 0.6667, 0.6667, 0.1494], ["Si", 0.8333, 0.0, 0.1494], ["Si", 0.6667, 0.1667, 0.1494], ["Si", 0.8333, 0.5, 0.1494], ["Si", 0.0, 0.8333, 0.1494], ["Si", 0.0, 0.3333, 0.1494], ["C", 1.0, 0.5, 0.1617], ["C", 0.1667, 0.8333, 0.1617], ["C", 0.0, 0.0, 0.1617], ["C", 0.1667, 0.3333, 0.1617], ["C", 0.3333, 0.6667, 0.1617], ["C", 0.3333, 0.1667, 0.1617], ["C", 0.5, 0.5, 0.1617], ["C", 0.6667, 0.8333, 0.1617], ["C", 0.5, 1.0, 0.1617], ["C", 0.6667, 0.3333, 0.1617], ["C", 0.8333, 0.6667, 0.1617], ["C", 0.8333, 0.1667, 0.1617], ["Si", 1.0, 0.5, 0.1992], ["Si", 0.1667, 0.8333, 0.1992], ["Si", 0.0, 0.0, 0.1992], ["Si", 0.1667, 0.3333, 0.1992], ["Si", 0.3333, 0.6667, 0.1992], ["Si", 0.3333, 0.1667, 0.1992], ["Si", 0.5, 0.5, 0.1992], ["Si", 0.6667, 0.8333, 0.1992], ["Si", 0.5, 1.0, 0.1992], ["Si", 0.6667, 0.3333, 0.1992], ["Si", 0.8333, 0.6667, 0.1992], ["Si", 0.8333, 0.1667, 0.1992], ["C", 0.1667, 0.6667, 0.2116], ["C", 0.3333, 0.0, 0.2116], ["C", 0.1667, 0.1667, 0.2116], ["C", 0.3333, 0.5, 0.2116], ["C", 0.5, 0.8333, 0.2116], ["C", 0.5, 0.3333, 0.2116], ["C", 0.6667, 0.6667, 0.2116], ["C", 0.8333, 0.0, 0.2116], ["C", 0.6667, 0.1667, 0.2116], ["C", 0.8333, 0.5, 0.2116], ["C", 0.0, 0.8333, 0.2116], ["C", 0.0, 0.3333, 0.2116], ["H", 0.1667, 0.6667, 0.2328], ["H", 0.3333, 0.0, 0.2328], ["H", 0.1667, 0.1667, 0.2328], ["H", 0.3333, 0.5, 0.2328], ["H", 0.5, 0.8333, 0.2328], ["H", 0.5, 0.3333, 0.2328], ["H", 0.6667, 0.6667, 0.2328], ["H", 0.8333, 0.0, 0.2328], ["H", 0.6667, 0.1667, 0.2328], ["H", 0.8333, 0.5, 0.2328], ["H", 0.0, 0.8333, 0.2328], ["H", 0.0, 0.3333, 0.2328], ["O", 0.8568, 0.1981, 0.7018], ["O", 0.6528, 0.0614, 0.9146], ["O", 0.5167, 0.7826, 0.6538], ["Si", 0.6696, 0.8867, 0.6403], ["O", 0.4364, 0.1995, 0.6334], ["O", 0.4805, 0.5025, 0.573], ["O", 0.315, 0.349, 0.6096], ["O", 0.3291, 0.147, 0.968], ["O", 0.5204, 0.9988, 0.5742], ["O", 0.0266, 0.7175, 0.6694], ["O", 0.2396, 0.2793, 0.8043], ["Nb", 0.6485, 0.6627, 0.5997], ["O", 0.0813, 0.823, 0.6215], ["O", 0.2653, 0.7643, 0.6432], ["Si", 0.1983, 0.4169, 0.7369], ["O", 0.0425, 0.2772, 0.7448], ["Nb", 0.9233, 0.3494, 0.7264], ["Nb", 0.8563, 0.3066, 0.7952], ["O", 0.3622, 0.1833, 0.5753], ["O", 0.2516, 0.9779, 0.6642], ["O", 0.925, 0.5444, 0.6264], ["O", 0.9857, 0.203, 0.6252], ["Nb", 0.2472, 0.4403, 0.799], ["O", 0.146, 0.4865, 0.9283], ["O", 0.1005, 0.2494, 0.677], ["Si", 0.6596, 0.0868, 0.5939], ["O", 0.1772, 0.3497, 0.5738], ["O", 0.1256, 0.5067, 0.7235], ["O", 0.1191, 0.5161, 0.6653], ["Nb", 0.2672, 0.0103, 0.9393], ["O", 0.6649, 0.3205, 0.9686], ["O", 0.7466, 0.7273, 0.8205], ["Nb", 0.6914, 0.3585, 0.8564], ["O", 0.7957, 0.8139, 0.9217], ["O", 0.8027, 0.2502, 0.8684], ["Si", 0.3208, 0.4967, 0.5924], ["O", 0.0389, 0.8585, 0.9248], ["O", 0.2918, 0.3847, 0.7156], ["Nb", 0.5705, 0.6031, 0.8383], ["O", 0.9319, 0.7921, 0.8737], ["Nb", 0.6264, 0.6393, 0.9455], ["O", 0.1629, 0.1028, 0.633], ["Si", 0.9934, 0.4782, 0.9357], ["O", 0.6495, 0.8023, 0.9673], ["O", 0.7954, 0.1268, 0.7997], ["O", 0.8332, 0.6689, 0.5762], ["Nb", 0.9516, 0.514, 0.6654], ["O", 0.9166, 0.099, 0.9072], ["O", 0.8052, 0.1549, 0.5752], ["O", 0.3272, 0.6306, 0.573], ["O", 0.8607, 0.0195, 0.8537], ["O", 0.3373, 0.2459, 0.6767], ["Nb", 0.9723, 0.9973, 0.9306], ["O", 0.8048, 0.5131, 0.8758], ["O", 0.984, 0.0107, 0.9674], ["Si", 0.271, 0.3474, 0.6845], ["O", 0.69, 0.5507, 0.9189], ["O", 0.0228, 0.0411, 0.5765], ["O", 0.0568, 0.4133, 0.804], ["O", 0.6316, 0.489, 0.6138], ["O", 0.6559, 0.3573, 0.5713], ["Nb", 0.1167, 0.186, 0.6049], ["Nb", 0.8775, 0.684, 0.9062], ["Nb", 0.6763, 0.1801, 0.9473], ["O", 0.7866, 0.9904, 0.6621], ["O", 0.5739, 0.961, 0.8714], ["O", 0.0586, 0.9449, 0.8249], ["O", 0.9855, 0.6009, 0.918], ["O", 0.3187, 0.6491, 0.9682], ["O", 0.995, 0.5183, 0.5742], ["O", 0.2048, 0.3659, 0.9667], ["Nb", 0.9118, 0.1902, 0.6648], ["O", 0.2119, 0.5122, 0.6158], ["Nb", 0.4806, 0.0362, 0.8945], ["O", 0.88, 0.4593, 0.7008], ["Nb", 0.7768, 0.0789, 0.88], ["O", 0.996, 0.5077, 0.9672], ["O", 0.1801, 0.1133, 0.925], ["Nb", 0.9014, 0.8713, 0.8424], ["O", 0.3975, 0.5779, 0.8215], ["O", 0.8456, 0.3294, 0.9286], ["O", 0.8001, 0.6608, 0.967], ["O", 0.834, 0.3017, 0.6554], ["Nb", 0.5216, 0.2943, 0.601], ["Nb", 0.9925, 0.6627, 0.5966], ["O", 0.3486, 0.4947, 0.6673], ["O", 0.4785, 0.1388, 0.9275], ["Si", 0.2784, 0.5143, 0.948], ["O", 0.6353, 0.2054, 0.609], ["O", 0.5649, 0.4252, 0.8431], ["O", 0.6631, 0.9819, 0.6163], ["O", 0.6054, 0.6916, 0.8684], ["O", 0.8233, 0.3373, 0.7583], ["O", 0.737, 0.7893, 0.6277], ["O", 0.5223, 0.0182, 0.9684], ["O", 0.8114, 0.1557, 0.9684], ["O", 0.4641, 0.6237, 0.613], ["O", 0.7641, 0.3613, 0.8215], ["Si", 0.1559, 0.8248, 0.6496], ["Si", 0.2992, 0.1351, 0.6524], ["O", 0.1478, 0.8083, 0.5743], ["O", 0.6701, 0.8049, 0.5737], ["O", 0.5158, 0.4954, 0.9708], ["O", 0.429, 0.5686, 0.9315], ["O", 0.1925, 0.8609, 0.9661], ["Nb", 0.324, 0.6231, 0.6444], ["O", 0.5225, 0.1964, 0.873], ["O", 0.297, 0.493, 0.7627], ["O", 0.2949, 0.912, 0.9058]]}, "definitions": "The barrier for holes is the channel's valence edge less the insulator's, and that for electrons is the insulator's conduction edge less the channel's. By our own rule, the glass's valence edge passes over one filled level for every 20 anions, which in oxides usually puts it 0.2 to 0.7 eV under the highest, and with nitrogen can put it further. Its conduction edge passes over up to as many empty levels that are spread over fewer than ten atoms.", "run_times": ["r²SCAN and HSE06 on the channel's crystal (8 atoms): 8 s on 16 vCPUs (Intel Xeon).", "melt, quench and vibrations of the glass with PET-MAD, 6 runs (104 atoms): 1,826 to 2,383 s each on 4 vCPUs (AMD EPYC, Intel Xeon).", "r²SCAN relaxation of the glass in the DFT code, 6 runs (104 atoms): 190 to 416 s each on 16 vCPUs (AMD EPYC).", "levels of the glass in the DFT code, once with HSE06 and twice with dielectric-dependent PBE0, 6 runs (104 atoms): 345 to 528 s each on 16 vCPUs (AMD EPYC).", "melt and quench of the insulator on the channel with PET-MAD, 10 runs (277 atoms): 745 to 1,932 s each on 16 vCPUs (AMD EPYC, Intel Xeon).", "r²SCAN relaxation of the stack in the DFT code, 10 runs (373 atoms): 228 to 494 s each on 16 vCPUs (AMD EPYC, Intel Xeon)."]}